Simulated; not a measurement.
{"material": "amorphous SiO₂/largely crystalline HfO₂ with an oxide layer of 75% Po and 25% Ra", "family": "dipole layers between amorphous silica and largely crystalline hafnia", "design": {"dopant": "Ra", "codopant": "Po", "share": 75}, "added_cations_1e14_per_cm2": {"Po": 5.44, "Ra": 1.81}, "method": "Learned potentials made this structure. NEP89 quenched the two films, and PET-MAD relaxed them, and then, with every mass set to 25 u, melted the middle of the stack at 5000 K, held it at 3200 K for 4.5 ps, cooled it to 1400 K in 9 ps and then to 100 K, and relaxed it. r²SCAN at 500 eV (PAW, Γ point, dipole correction) then relaxed it for up to 12 steps, towards 0.12 eV/Å. Atoms tagged 0 stayed where the potentials put them, and those tagged 2 moved as one body. The undoped stacks' and crystalline oxides' values were calculated beforehand in the DFT code, with the same PAW files. A threshold shift is the vacuum step of a blank, which is the same stack with a layer of HfO₂, less this stack's.", "check_against_measurements": "This method missed its check: for six elements, differences between mean shifts were 0.32 V off, where 0.25 was allowed and predicting no change gives 0.44. That supports a large change's direction, and not its size. The other quantities are unchecked. No measured shift was compared for Po. No measured shift was compared for Ra.", "limits": "There is no silicon channel, gate metal or fixed charge, and the layer was put at the interface by hand. The potentials have no explicit long-range electrostatics. PET-MAD's energies favour large dipoles more than r²SCAN's do, so it probably exaggerates differences between layers. The slab's free faces can set its gap. The melt's height is fixed by an assumed volume for each oxide, which the added thickness mostly repeats.", "note": "This is one small glass. Its step scatters from glass to glass by 0.6 to 1.2 V, depending on the layer, so only the mean of many is a prediction. A state's shares are as the DFT code divides it among the atoms, and another division would give other shares.", "zero_of_the_shifts": "The blank only adds HfO₂ to HfO₂, which should shift nothing, yet its vacuum step lies 0.26 ± 0.05 V from that of the stack with no layer, for an unknown cause. So the zero of these shifts is unsure by about that much, and those from the blank were mostly more negative than the measured ones.", "threshold_shift_of_all_cells_V": {"mean": -1.266, "standard_error": 0.074, "cells": 126, "mean_from_the_stack_with_no_layer": -0.997}, "r2SCAN": {"vacuum_step_hafnia_less_silica_eV": -0.603, "slab_gap_eV": 2.174, "highest_filled_state_shares": {"O": 0.94, "Si": 0.0, "Hf": 0.03, "Ra": 0.01, "Po": 0.02}, "lowest_empty_state_shares": {"O": 0.47, "Si": 0.06, "Hf": 0.0, "Ra": 0.0, "Po": 0.48}, "threshold_shift_V": -0.499, "largest_force_left_eV_per_angstrom": 0.841, "dopants": {"Po": {"effective_coordination_number": 3.69, "oxygen_bond_angstrom": 2.076, "share_of_its_oxygens_on_Si": 0.52, "share_of_its_oxygens_on_Hf": 0.48}, "Ra": {"effective_coordination_number": 5.88, "oxygen_bond_angstrom": 2.779, "share_of_its_oxygens_on_Si": 0.07, "share_of_its_oxygens_on_Hf": 1.0}}, "Si_O_Si_bridges": 39, "oxygens_on_one_Si": 18, "O_O_bonds": 0}, "structure_from_the_learned_potentials": {"cell_angstrom": [10.5, 10.5, 30.0], "elements": "O Si O Si O O Si Si O Si O Si O O O O Si O O O O Si Si O O O Si O O O O O Si O O O O Si O O O O Si O O Si Si Si O O O Si O O Si O O O O O O Si Si O O O O O Si Si Si Si O O O O O Hf O Hf O Hf O O O O Hf O O O Hf O O O Hf Hf O O O O O Hf O O O Hf O O O O O Hf Hf Hf Hf Hf Hf O O Hf O O O O Hf Hf O Hf O O Hf O Hf O O O O Hf Hf Hf O O O O O Ra O O Po O O Po Po O O O O O O O O Po Po O Po Ra", "tags": "1100011110000011101010000110011010101000100101000000110010011111111111001212111211112212122112111112212212221221121221222122121222221111221212111111111111111111111111", "positions_angstrom": [[8.603, 1.901, 16.685], [6.518, 4.465, 11.93], [5.775, 4.204, 5.651], [0.482, 7.724, 6.294], [7.397, 4.171, 7.661], [3.048, 3.526, 9.972], [5.6, 0.963, 9.849], [4.947, 8.485, 11.859], [10.336, 8.304, 15.011], [7.151, 4.893, 6.214], [1.87, 5.605, 8.529], [2.647, 4.184, 8.54], [4.549, 8.046, 6.552], [10.038, 4.964, 7.525], [6.61, 2.256, 9.616], [6.931, 5.21, 10.526], [6.375, 6.6, 9.935], [0.224, 9.252, 5.75], [7.628, 7.677, 9.827], [6.677, 8.81, 7.665], [6.642, 5.454, 13.222], [1.114, 0.074, 6.202], [10.056, 5.0, 5.894], [2.691, 8.866, 8.455], [0.391, 0.531, 7.57], [4.907, 4.106, 11.802], [3.883, 2.946, 11.247], [0.072, 7.45, 7.87], [1.223, 1.496, 5.421], [10.308, 5.974, 10.094], [6.417, 4.049, 15.471], [8.544, 4.627, 5.39], [3.168, 9.913, 9.627], [0.797, 4.043, 5.414], [2.747, 2.687, 12.33], [3.434, 2.932, 5.705], [6.692, 10.228, 9.815], [5.918, 7.465, 7.183], [4.088, 4.281, 7.804], [10.306, 6.548, 5.412], [8.802, 10.398, 12.414], [8.363, 1.619, 7.755], [0.286, 5.98, 8.55], [10.023, 4.61, 12.358], [2.669, 10.062, 6.256], [0.635, 8.029, 13.658], [9.507, 0.617, 8.378], [7.537, 9.067, 9.01], [5.611, 6.534, 8.475], [2.092, 7.518, 6.242], [8.942, 9.605, 8.482], [4.738, 3.371, 6.608], [7.413, 3.162, 12.117], [9.812, 0.988, 9.962], [7.131, 2.637, 8.145], [1.788, 3.089, 7.667], [10.328, 7.19, 12.481], [5.706, 2.26, 7.378], [6.842, 6.506, 6.246], [0.996, 9.442, 12.881], [3.965, 9.214, 10.831], [2.244, 2.761, 13.868], [7.456, 9.915, 13.219], [5.37, 7.129, 11.072], [6.224, 9.398, 12.27], [1.812, 0.026, 10.287], [4.764, 1.58, 11.117], [4.29, 0.43, 8.972], [6.659, 5.532, 14.862], [0.27, 5.84, 11.66], [1.808, 2.898, 6.03], [3.081, 8.616, 6.89], [5.418, 1.659, 16.604], [2.02, 9.015, 24.606], [4.138, 3.31, 19.95], [5.52, 9.013, 24.602], [6.704, 8.644, 16.882], [0.237, 6.515, 20.492], [8.914, 0.032, 20.978], [3.771, 2.616, 24.168], [1.701, 2.416, 19.918], [3.626, 1.358, 20.438], [7.317, 0.25, 18.798], [8.97, 5.361, 20.925], [3.773, 4.085, 22.777], [7.272, 4.084, 22.786], [3.389, 1.574, 16.76], [2.029, 6.572, 24.551], [2.907, 3.311, 17.471], [0.27, 4.088, 22.79], [7.269, 2.611, 24.173], [9.226, 9.831, 16.874], [5.489, 0.458, 20.79], [9.019, 6.571, 24.558], [3.665, 6.846, 20.492], [0.241, 1.075, 20.436], [6.773, 3.069, 19.441], [6.86, 0.619, 14.146], [2.085, 5.284, 21.004], [2.024, 3.764, 24.598], [7.274, 1.359, 22.587], [6.974, 2.115, 15.472], [3.778, 6.613, 22.592], [0.262, 1.362, 22.592], [4.306, 8.423, 19.541], [5.523, 5.202, 23.074], [0.268, 9.334, 22.792], [7.273, 6.612, 22.596], [5.366, 6.529, 15.278], [3.769, 9.333, 22.786], [9.018, 3.762, 24.606], [7.36, 6.641, 20.444], [2.247, 4.182, 19.194], [3.771, 7.864, 24.179], [8.636, 7.974, 16.07], [0.27, 7.867, 24.186], [9.02, 5.203, 23.082], [2.094, 0.154, 21.017], [5.521, 1.319, 24.538], [7.27, 7.864, 24.182], [3.769, 1.358, 22.586], [1.355, 0.805, 16.71], [7.272, 9.331, 22.788], [5.522, 6.569, 24.552], [8.821, 9.259, 19.033], [0.268, 2.615, 24.176], [6.918, 8.401, 19.602], [5.521, 10.447, 23.069], [0.272, 6.614, 22.6], [9.018, 9.015, 24.61], [2.018, 10.451, 23.075], [5.518, 3.761, 24.599], [5.532, 9.623, 18.592], [9.283, 7.55, 17.893], [6.886, 5.639, 18.713], [0.641, 5.333, 18.834], [2.018, 1.323, 24.543], [9.018, 10.451, 23.076], [7.454, 1.455, 20.383], [2.023, 5.204, 23.076], [4.203, 9.346, 16.803], [9.016, 1.32, 24.549], [9.248, 7.849, 20.472], [3.865, 0.58, 18.611], [8.756, 2.673, 14.361], [1.799, 8.642, 17.755], [5.513, 5.861, 20.982], [0.724, 2.199, 13.859], [3.215, 5.915, 13.317], [1.808, 7.696, 20.18], [3.722, 5.664, 18.838], [10.082, 0.78, 15.69], [9.426, 2.643, 12.518], [8.004, 6.129, 15.513], [4.15, 8.034, 13.178], [3.198, 1.882, 14.808], [1.907, 5.789, 11.709], [9.266, 2.35, 19.942], [2.283, 4.344, 14.319], [7.677, 8.694, 14.283], [1.891, 7.152, 14.251], [5.41, 8.663, 15.273], [0.011, 9.753, 11.043], [0.134, 10.16, 19.09], [5.388, 4.212, 18.475], [9.022, 4.193, 17.998]]}, "structure_after_r2SCAN": {"cell_angstrom": [10.5, 10.5, 30.0], "elements": "O Si O Si O O Si Si O Si O Si O O O O Si O O O O Si Si O O O Si O O O O O Si O O O O Si O O O O Si O O Si Si Si O O O Si O O Si O O O O O O Si Si O O O O O Si Si Si Si O O O O O Hf O Hf O Hf O O O O Hf O O O Hf O O O Hf Hf O O O O O Hf O O O Hf O O O O O Hf Hf Hf Hf Hf Hf O O Hf O O O O Hf Hf O Hf O O Hf O Hf O O O O Hf Hf Hf O O O O O Ra O O Po O O Po Po O O O O O O O O Po Po O Po Ra", "tags": "1100011110000011101010000110011010101000100101000000110010011111111111001212111211112212122112111112212212221221121221222122121222221111221212111111111111111111111111", "positions_angstrom": [[8.445, 1.725, 16.597], [6.348, 4.449, 11.942], [5.775, 4.204, 5.651], [0.482, 7.724, 6.294], [7.397, 4.171, 7.661], [2.97, 3.488, 9.961], [5.584, 0.969, 9.847], [4.888, 8.529, 11.888], [10.287, 8.373, 14.906], [7.151, 4.893, 6.214], [1.87, 5.605, 8.529], [2.647, 4.184, 8.54], [4.549, 8.046, 6.552], [10.038, 4.964, 7.525], [6.6, 2.254, 9.608], [6.81, 5.232, 10.569], [6.325, 6.632, 9.956], [0.224, 9.252, 5.75], [7.605, 7.681, 9.837], [6.677, 8.81, 7.665], [6.39, 5.402, 13.26], [1.114, 0.074, 6.202], [10.056, 5.0, 5.894], [2.691, 8.866, 8.455], [0.391, 0.531, 7.57], [4.731, 4.116, 11.794], [3.766, 2.902, 11.254], [0.072, 7.45, 7.87], [1.223, 1.496, 5.421], [10.273, 5.988, 10.068], [6.133, 3.968, 15.539], [8.544, 4.627, 5.39], [3.15, 9.937, 9.62], [0.797, 4.043, 5.414], [2.63, 2.596, 12.324], [3.434, 2.932, 5.705], [6.681, 10.233, 9.797], [5.918, 7.465, 7.183], [4.088, 4.281, 7.804], [10.306, 6.548, 5.412], [8.831, 10.151, 12.269], [8.363, 1.619, 7.755], [0.286, 5.98, 8.55], [9.933, 4.678, 12.333], [2.669, 10.062, 6.256], [0.64, 8.084, 13.59], [9.507, 0.617, 8.378], [7.537, 9.067, 9.01], [5.611, 6.534, 8.475], [2.092, 7.518, 6.242], [8.942, 9.605, 8.482], [4.738, 3.371, 6.608], [7.238, 3.149, 12.073], [9.802, 0.955, 9.968], [7.131, 2.637, 8.145], [1.788, 3.089, 7.667], [10.35, 7.261, 12.385], [5.706, 2.26, 7.378], [6.842, 6.506, 6.246], [1.03, 9.48, 12.788], [3.894, 9.268, 10.872], [2.113, 2.746, 13.868], [7.483, 9.828, 13.155], [5.295, 7.195, 11.046], [6.174, 9.446, 12.246], [1.778, 0.064, 10.21], [4.72, 1.588, 11.095], [4.292, 0.426, 8.952], [6.45, 5.426, 14.914], [0.244, 5.855, 11.632], [1.808, 2.898, 6.03], [3.081, 8.616, 6.89], [5.283, 1.323, 16.376], [1.727, 8.661, 24.61], [3.734, 3.085, 20.153], [5.227, 8.659, 24.606], [6.748, 8.393, 16.844], [-0.023, 6.162, 20.488], [8.652, -0.301, 20.976], [3.478, 2.261, 24.172], [1.401, 2.072, 19.772], [3.296, 1.123, 20.448], [7.087, 0.05, 18.798], [8.708, 5.068, 20.943], [3.48, 3.731, 22.781], [6.979, 3.73, 22.79], [3.279, 1.441, 16.761], [1.736, 6.218, 24.554], [2.861, 3.163, 17.468], [-0.023, 3.734, 22.793], [6.977, 2.257, 24.176], [9.043, 9.694, 16.805], [5.18, 0.12, 20.714], [8.727, 6.217, 24.561], [3.263, 6.636, 20.541], [-0.025, 0.758, 20.434], [6.494, 2.908, 19.737], [7.134, 0.681, 13.994], [1.745, 4.966, 21.016], [1.731, 3.41, 24.602], [6.981, 1.004, 22.59], [6.85, 2.07, 15.406], [3.486, 6.259, 22.596], [-0.03, 1.008, 22.595], [4.03, 8.213, 19.703], [5.23, 4.848, 23.078], [-0.025, 8.979, 22.796], [6.98, 6.257, 22.599], [5.188, 6.47, 15.302], [3.476, 8.979, 22.789], [8.725, 3.408, 24.61], [7.187, 6.428, 20.483], [1.984, 3.898, 19.179], [3.479, 7.51, 24.182], [8.58, 7.798, 15.988], [-0.023, 7.512, 24.189], [8.727, 4.849, 23.086], [1.812, -0.123, 21.027], [5.229, 0.965, 24.542], [6.978, 7.509, 24.186], [3.476, 1.004, 22.59], [1.194, 0.648, 16.749], [6.98, 8.976, 22.792], [5.229, 6.215, 24.555], [8.579, 9.004, 18.993], [-0.024, 2.261, 24.18], [6.678, 8.209, 19.68], [5.228, 10.093, 23.073], [-0.021, 6.26, 22.604], [8.725, 8.66, 24.614], [1.726, 10.096, 23.079], [5.225, 3.407, 24.602], [5.262, 9.473, 18.859], [9.273, 7.399, 17.779], [6.858, 5.597, 18.731], [0.386, 5.06, 18.818], [1.726, 0.969, 24.546], [8.726, 10.097, 23.08], [7.257, 1.214, 20.416], [1.73, 4.85, 23.08], [4.158, 9.016, 16.94], [8.724, 0.966, 24.553], [8.981, 7.522, 20.377], [3.649, 0.433, 18.586], [8.525, 3.14, 14.44], [1.601, 8.351, 17.749], [5.217, 5.361, 20.804], [0.551, 2.319, 13.899], [3.165, 5.911, 13.288], [1.477, 7.449, 20.248], [3.265, 5.559, 18.876], [9.973, 0.616, 15.742], [9.224, 2.775, 12.687], [7.854, 5.999, 15.445], [4.138, 8.04, 13.207], [2.968, 1.791, 14.813], [1.873, 5.751, 11.676], [9.022, 2.049, 19.962], [2.303, 4.337, 14.27], [7.605, 8.635, 14.238], [1.845, 7.148, 14.187], [5.365, 8.562, 15.406], [0.013, 9.698, 10.968], [-0.132, 9.868, 19.067], [5.179, 4.238, 18.997], [8.746, 3.998, 17.966]]}, "run_times": ["melt and quench of 2 cells with the learned potential PET-MAD, 64 runs (166 atoms): 2,063 to 6,003 s each on 4 vCPUs (AMD EPYC, Intel Xeon).", "r²SCAN relaxation, 128 runs (166 atoms): 557 to 3,109 s each on 16 vCPUs (AMD EPYC, Intel Xeon).", "HSE06 single point, 4 runs (166 atoms): 847 to 1,569 s each on 16 vCPUs (AMD EPYC, Intel Xeon)."]}